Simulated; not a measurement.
{"material": "amorphous La₅₉Ti₂₈Al₈Hf₅ oxide", "nominal_atomic_percent": {"Al": 3.0, "Hf": 1.88, "La": 22.14, "O": 62.48, "Ti": 10.51}, "how_its_cells_were_made": "The learned potential PET-MAD-S 1.6 cooled 6 melts of about 102 atoms (starting temperature 3600 to 4200 K) at 79 to 92 K/ps, with its pressure corrected to DFT's, to 45% of their starting temperature, and then to 300 K in a few ps. VASP, in r²SCAN+rVV10 without spin, then relaxed each glass's atoms and volume at 0 K. Springs kept the hot anions from pairing. So fast a quench leaves more disorder than a real glass has, and the composition may really crystallise or unmix.", "cell": "Number 2 of 6. One cell's values scatter about the glass's.", "atoms_in_the_cell": {"Al": 3, "Hf": 2, "La": 23, "O": 65, "Ti": 11}, "structure": {"method": "A learned potential's quench, last relaxed in r²SCAN+rVV10 by our DFT code.", "cubic_cell_side_angstrom": 11.617, "positions_angstrom": {"Al": [[4.55, 3.49, 6.33], [8.43, 8.03, 7.82], [7.39, 6.87, 0.37]], "Hf": [[7.19, 1.57, 9.97], [5.91, 10.45, 7.98]], "La": [[6.01, 0.05, 4.78], [5.88, 7.26, 5.95], [3.23, 8.59, 9.96], [1.84, 2.08, 5.55], [9.5, 5.51, 9.17], [1.31, 11.2, 11.58], [10.83, 1.16, 9.04], [9.99, 10.75, 5.36], [6.0, 4.97, 9.18], [5.42, 10.95, 0.74], [2.93, 9.42, 6.25], [3.36, 2.12, 9.58], [9.58, 3.14, 0.51], [0.71, 4.91, 2.79], [2.47, 5.8, 7.38], [3.59, 7.92, 2.18], [8.12, 9.4, 10.64], [8.1, 8.95, 2.77], [11.5, 8.82, 8.11], [11.25, 7.82, 0.32], [9.65, 6.32, 5.44], [7.48, 2.62, 6.77], [5.9, 3.19, 1.13]], "O": [[5.53, 4.86, 6.83], [10.36, 8.93, 3.54], [6.97, 8.8, 8.35], [4.31, 0.9, 2.43], [7.55, 3.41, 10.87], [8.49, 4.46, 4.1], [2.05, 8.03, 7.99], [7.14, 5.54, 1.52], [8.93, 7.7, 0.74], [9.52, 8.01, 9.22], [3.38, 9.97, 0.39], [7.71, 7.0, 4.25], [4.0, 10.35, 8.47], [3.29, 0.01, 4.96], [5.44, 2.2, 5.63], [2.63, 1.78, 0.24], [1.84, 4.9, 0.52], [10.39, 10.19, 0.08], [2.34, 9.35, 3.74], [7.54, 6.29, 10.37], [1.02, 7.88, 2.1], [7.9, 10.72, 1.14], [10.65, 10.92, 7.73], [5.93, 4.02, 3.48], [7.97, 6.39, 7.43], [3.67, 7.23, 5.98], [1.0, 9.12, 10.39], [0.12, 0.75, 4.64], [11.18, 1.19, 0.84], [6.66, 11.09, 9.86], [10.51, 2.83, 2.9], [6.39, 8.35, 0.51], [1.52, 0.7, 9.62], [0.33, 2.44, 7.4], [7.85, 10.32, 4.45], [0.52, 9.2, 5.64], [5.57, 1.41, 11.33], [2.02, 4.4, 9.69], [2.78, 5.93, 3.09], [3.45, 6.98, 0.09], [9.42, 4.16, 6.92], [11.6, 6.29, 10.14], [0.06, 6.66, 4.35], [11.53, 5.72, 7.45], [8.94, 0.97, 11.09], [10.92, 5.05, 0.8], [1.73, 0.21, 2.36], [9.45, 8.47, 6.5], [8.62, 1.81, 8.56], [5.29, 6.41, 3.62], [3.76, 3.63, 2.17], [3.39, 4.13, 5.1], [3.94, 6.2, 9.24], [10.07, 0.02, 2.77], [8.51, 1.52, 4.93], [3.24, 3.06, 7.42], [4.59, 4.18, 10.96], [1.46, 2.59, 3.09], [0.31, 4.02, 5.2], [5.91, 2.59, 8.74], [10.81, 3.59, 10.09], [6.78, 0.24, 6.98], [7.92, 2.29, 2.13], [5.35, 9.6, 6.15], [4.82, 10.04, 2.99]], "Ti": [[11.59, 1.17, 2.87], [0.43, 8.39, 3.89], [8.83, 2.69, 3.62], [0.49, 4.73, 10.84], [6.99, 5.48, 3.33], [9.6, 11.56, 0.94], [3.17, 10.95, 3.31], [2.87, 1.98, 1.96], [3.22, 5.34, 10.9], [4.11, 4.83, 3.59], [11.22, 3.99, 6.82]]}}, "density": {"method": "The volume that VASP's r²SCAN+rVV10 gave after the learned potential's quench.", "known_error": "It was 4% from the measured density (root mean square) in 45 oxide glasses and dense films.", "g_per_cm3": 5.51}, "thermal_conductivity": {"method": "Calculated by the harmonic theory of Allen and Feldman, in r²SCAN+rVV10 without spin, by our plane-wave PAW DFT code. That relaxed the cell's atoms again at its volume, to 0.003 eV/Å, and found its force constants by perturbation theory, at 500 eV and Γ. They were interpolated to 4×4×4 wavevectors, with the long-ranged forces of the Born charges. A mode's diffusivity sums its couplings to the others by the heat flux, and we gave that sum's delta function a Gaussian's standard deviation of 0.92 meV, which is four spacings of the lower half of the modes. The modes have Bose–Einstein statistics, and the structure is frozen at every temperature. Anharmonicity, the long free paths of sound waves, any electrons' heat and a film's interfaces are left out.", "known_error": "It usually reads low, and it failed its check on films. For about 55 bulk oxide glasses at room temperature, it gave a median 0.8 of the measured value, and 0.65 to 1.1 for eight in ten. About a quarter of those were measured as diffusivities, which we multiplied by our own heat capacities. For 19 oxide and nitride films the median was 0.8 too, but that range was 0.5 to 1.6, and it predicted the changes between one laboratory's films no better than assuming none. In–Zn and In–Ga–Zn oxides read 0.45 to 0.75, and no oxide of Hf or Zr could be checked. Other temperatures are nearly unchecked, and the cold values can be much lower still, as Si₃N₄'s was at 100 K.", "cautions": ["Some of these results are doubtful; see the notes after them."], "at_300_k_w_per_m_k": 0.733, "along_x_y_and_z_at_300_k_w_per_m_k": [0.77, 0.705, 0.725], "by_temperature_w_per_m_k": {"100 K": 0.4, "150 K": 0.531, "200 K": 0.623, "250 K": 0.688, "300 K": 0.733, "400 K": 0.789, "500 K": 0.819, "600 K": 0.838}, "notes_on_the_results": {"cautions": ["In this cell, some interpolated modes away from Γ are imaginary, and are left out."]}}, "dielectric_response": {"method": "Perturbation theory in r²SCAN+rVV10 by our DFT code, on a shifted 2×2×2 mesh, with the ions' part from the harmonic modes at Γ. One soft mode can dominate that part in a cell.", "known_error": "These weren't themselves checked against measurements. In 356 oxide cells both constants were a median 2% above those of a method in VASP, whose static constant erred by about 25% against measured oxides. That one was 1.6 to 1.8 times too high for five of nine films with much La or Zr, and only 0.4 to 0.6 of the four highest measured constants, those of Nb₂O₅, SrTa₂O₆, LaLuO₃ and a bismuth borate.", "electronic_dielectric_constant": 4.17, "static_dielectric_constant": 19.2, "mean_born_charges_e": {"Al": 2.68, "Hf": 4.66, "La": 4.16, "O": -2.44, "Ti": 4.16}}, "run_times": ["r²SCAN+rVV10 relaxation, perturbation theory with a field and Allen–Feldman sums in our DFT code (104 atoms): 832 s on 16 vCPUs (AMD EPYC)."]}